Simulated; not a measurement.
{"material": "amorphous SiO₂/largely crystalline HfO₂ with an oxide layer of 50% Al and 50% Bi", "family": "dipole layers between amorphous silica and largely crystalline hafnia", "design": {"dopant": "Bi", "codopant": "Al", "share": 50}, "added_cations_1e14_per_cm2": {"Al": 3.63, "Bi": 3.63}, "method": "Learned potentials made this structure. NEP89 quenched the two films, and PET-MAD relaxed them, and then, with every mass set to 25 u, melted the middle of the stack at 5000 K, held it at 3200 K for 4.5 ps, cooled it to 1400 K in 9 ps and then to 100 K, and relaxed it. r²SCAN at 500 eV (PAW, Γ point, dipole correction) then relaxed it for up to 12 steps, towards 0.12 eV/Å. Atoms tagged 0 stayed where the potentials put them, and those tagged 2 moved as one body. The undoped stacks' and crystalline oxides' values were calculated beforehand in the DFT code, with the same PAW files. A threshold shift is the vacuum step of a blank, which is the same stack with a layer of HfO₂, less this stack's.", "check_against_measurements": "This method missed its check: for six elements, differences between mean shifts were 0.32 V off, where 0.25 was allowed and predicting no change gives 0.44. That supports a large change's direction, and not its size. The other quantities are unchecked. Measured with Al alone, in other stacks: +40 mV for each 10¹⁴/cm² (Suarez-Segovia et al., IEEE Electron Device Letters), and +0.12 V for 0.56 nm of its oxide (Zheng et al., IEEE Transactions on Electron Devices, 2022). No measured shift was compared for Bi.", "limits": "There is no silicon channel, gate metal or fixed charge, and the layer was put at the interface by hand. The potentials have no explicit long-range electrostatics. PET-MAD's energies favour large dipoles more than r²SCAN's do, so it probably exaggerates differences between layers. The slab's free faces can set its gap. The melt's height is fixed by an assumed volume for each oxide, which the added thickness mostly repeats.", "note": "This is one small glass. Its step scatters from glass to glass by 0.6 to 1.2 V, depending on the layer, so only the mean of many is a prediction. A state's shares are as the DFT code divides it among the atoms, and another division would give other shares.", "zero_of_the_shifts": "The blank only adds HfO₂ to HfO₂, which should shift nothing, yet its vacuum step lies 0.26 ± 0.05 V from that of the stack with no layer, for an unknown cause. So the zero of these shifts is unsure by about that much, and those from the blank were mostly more negative than the measured ones.", "threshold_shift_of_all_cells_V": {"mean": -0.333, "standard_error": 0.073, "cells": 126, "mean_from_the_stack_with_no_layer": -0.07}, "r2SCAN": {"vacuum_step_hafnia_less_silica_eV": -1.805, "slab_gap_eV": 4.025, "highest_filled_state_shares": {"O": 0.85, "Si": 0.04, "Hf": 0.0, "Al": 0.0, "Bi": 0.11}, "lowest_empty_state_shares": {"O": 0.44, "Si": 0.01, "Hf": 0.09, "Al": 0.01, "Bi": 0.44}, "threshold_shift_V": 1.038, "largest_force_left_eV_per_angstrom": 0.093, "dopants": {"Al": {"effective_coordination_number": 3.88, "oxygen_bond_angstrom": 1.756, "share_of_its_oxygens_on_Si": 0.5, "share_of_its_oxygens_on_Hf": 0.5}, "Bi": {"effective_coordination_number": 3.32, "oxygen_bond_angstrom": 2.16, "share_of_its_oxygens_on_Si": 0.46, "share_of_its_oxygens_on_Hf": 0.46}}, "Si_O_Si_bridges": 42, "oxygens_on_one_Si": 12, "O_O_bonds": 0}, "structure_from_the_learned_potentials": {"cell_angstrom": [10.5, 10.5, 29.0], "elements": "O Si Si O O Si Si O O Si O O O O O O Si Si O O O O O Si O O O O O Si O O Si Si Si O O O O O Si O Si O O Si O Si O O O O O O Si Si Si O Si O Si O O O O O Si Si Si O O O O O Hf O O O O O Hf O Hf O Hf O O O O Hf O O O O O Hf O Hf Hf O Hf O O Hf Hf O O O O Hf O O Hf O O Hf Hf O Hf Hf O Hf Hf O O O Hf O O O O Hf O Hf O O Hf Hf O O O O O O Al O Bi O O Bi O Al O Al O O Al O O O O Bi O Bi", "tags": "10001001011011011111001100001111101001110010110010011001110010110010011122221221212122121122222112222121121211221221121211111121211221122211111111111111111111111111", "positions_angstrom": [[5.321, 1.246, 14.057], [0.858, 0.258, 6.501], [0.683, 7.931, 6.153], [0.767, 7.976, 7.783], [8.317, 10.495, 11.081], [5.648, 7.048, 6.407], [1.409, 3.101, 6.566], [2.431, 6.178, 14.785], [6.904, 7.275, 5.355], [6.634, 0.595, 13.413], [3.9, 9.228, 11.409], [8.52, 2.298, 8.028], [7.451, 10.102, 14.405], [6.051, 0.003, 11.98], [2.857, 6.079, 7.873], [1.984, 2.776, 10.757], [1.97, 4.239, 11.47], [0.754, 10.157, 13.515], [8.885, 7.917, 10.93], [1.935, 8.603, 9.931], [10.346, 3.455, 6.308], [1.143, 9.414, 5.619], [8.298, 1.23, 19.345], [9.453, 9.382, 11.091], [4.306, 6.373, 5.752], [8.108, 4.556, 6.807], [7.948, 8.412, 7.44], [8.141, 2.042, 5.555], [7.732, 1.75, 13.061], [7.668, 2.632, 9.406], [6.868, 6.501, 11.607], [2.208, 7.324, 12.209], [6.479, 5.7, 12.982], [8.178, 8.204, 5.819], [6.82, 0.054, 10.542], [1.36, 10.481, 8.024], [1.685, 6.778, 5.625], [3.545, 1.317, 9.45], [6.429, 9.408, 9.471], [0.789, 4.217, 12.557], [8.206, 0.493, 6.109], [6.148, 6.028, 7.556], [7.927, 3.164, 12.341], [6.993, 0.261, 7.204], [9.01, 3.9, 13.448], [3.007, 7.972, 10.972], [1.627, 2.932, 8.153], [8.802, 3.104, 6.632], [10.171, 9.732, 9.714], [5.395, 8.51, 7.137], [6.852, 3.969, 9.058], [8.467, 2.924, 10.825], [5.063, 6.057, 13.585], [9.749, 0.4, 6.623], [2.838, 5.842, 6.279], [2.777, 2.709, 9.302], [8.238, 6.484, 10.741], [3.839, 6.786, 10.175], [6.639, 9.308, 7.872], [1.596, 1.596, 5.933], [10.008, 5.128, 12.811], [2.412, 4.269, 5.993], [10.192, 9.479, 12.514], [6.616, 1.47, 9.798], [9.667, 7.594, 5.63], [8.064, 9.692, 5.114], [3.095, 5.577, 9.379], [0.899, 9.18, 8.874], [7.376, 5.182, 8.124], [8.198, 6.118, 9.166], [6.626, 4.104, 12.486], [3.74, 4.065, 9.261], [4.596, 6.622, 22.075], [4.266, 8.371, 23.886], [3.118, 10.122, 23.46], [7.075, 4.872, 23.839], [1.038, 10.307, 17.907], [9.519, 8.375, 23.883], [7.118, 10.125, 21.88], [2.856, 0.896, 15.864], [0.454, 1.372, 22.353], [3.129, 8.298, 16.746], [5.711, 4.871, 22.361], [8.546, 4.552, 19.339], [3.121, 3.121, 23.457], [1.823, 4.877, 23.836], [0.59, 4.99, 20.155], [7.124, 6.616, 21.878], [8.927, 6.75, 18.093], [7.484, 9.893, 19.788], [4.594, 3.122, 22.067], [4.592, 10.124, 22.075], [9.845, 6.625, 22.07], [1.822, 1.372, 23.826], [9.518, 4.877, 23.886], [1.861, 10.332, 19.699], [4.131, 5.644, 16.849], [8.374, 6.622, 23.463], [5.709, 1.374, 22.364], [9.516, 1.368, 23.881], [8.372, 3.123, 23.468], [10.362, 6.397, 13.694], [1.868, 3.126, 21.873], [1.653, 3.121, 19.754], [4.764, 4.929, 18.554], [7.124, 3.122, 21.882], [2.987, 1.652, 19.633], [9.844, 3.126, 22.078], [0.612, 1.36, 20.285], [7.37, 2.922, 19.785], [9.838, 10.122, 22.065], [7.077, 8.372, 23.832], [10.083, 5.048, 17.974], [1.868, 10.119, 21.872], [1.873, 6.621, 21.873], [4.686, 1.437, 18.563], [7.591, 6.459, 19.747], [4.263, 1.376, 23.885], [4.918, 8.356, 18.424], [3.12, 6.621, 23.461], [3.811, 9.985, 18.82], [5.248, 2.43, 15.659], [1.954, 6.533, 19.748], [6.222, 6.574, 18.268], [1.364, 6.218, 17.715], [1.21, 8.377, 20.114], [0.459, 4.876, 22.358], [3.804, 6.945, 19.238], [1.825, 8.374, 23.83], [7.551, 5.898, 14.207], [8.483, 8.291, 20.128], [8.372, 10.121, 23.462], [7.075, 1.376, 23.84], [1.867, 9.791, 16.254], [5.83, 8.549, 20.213], [4.265, 4.868, 23.88], [0.458, 8.376, 22.355], [5.707, 8.373, 22.361], [0.763, 3.339, 17.973], [5.885, 1.29, 20.209], [3.107, 4.569, 19.63], [6.94, 3.334, 15.494], [5.964, 3.211, 18.389], [5.59, 0.924, 16.902], [3.656, 5.118, 13.87], [3.758, 3.613, 14.811], [8.762, 0.458, 15.867], [3.769, 2.947, 17.346], [6.825, 9.175, 17.896], [3.612, 0.798, 11.622], [1.791, 0.542, 12.731], [2.728, 6.57, 16.526], [3.294, 4.512, 12.29], [1.422, 7.191, 13.709], [9.254, 5.434, 11.432], [9.376, 4.691, 16.21], [8.143, 4.468, 15.034], [0.181, 0.478, 14.827], [9.396, 9.079, 16.356], [1.721, 5.296, 10.243], [1.39, 8.855, 14.383], [7.846, 7.692, 16.541], [6.077, 4.946, 20.283], [2.072, 2.861, 16.006]]}, "structure_after_r2SCAN": {"cell_angstrom": [10.5, 10.5, 29.0], "elements": "O Si Si O O Si Si O O Si O O O O O O Si Si O O O O O Si O O O O O Si O O Si Si Si O O O O O Si O Si O O Si O Si O O O O O O Si Si Si O Si O Si O O O O O Si Si Si O O O O O Hf O O O O O Hf O Hf O Hf O O O O Hf O O O O O Hf O Hf Hf O Hf O O Hf Hf O O O O Hf O O Hf O O Hf Hf O Hf Hf O Hf Hf O O O Hf O O O O Hf O Hf O O Hf Hf O O O O O O Al O Bi O O Bi O Al O Al O O Al O O O O Bi O Bi", "tags": "10001001011011011111001100001111101001110010110010011001110010110010011122221221212122121122222112222121121211221221121211111121211221122211111111111111111111111111", "positions_angstrom": [[5.272, 1.211, 14.016], [0.858, 0.258, 6.501], [0.683, 7.931, 6.153], [0.767, 7.976, 7.783], [8.32, 10.548, 11.033], [5.648, 7.048, 6.407], [1.409, 3.101, 6.566], [2.366, 6.147, 14.742], [6.904, 7.275, 5.355], [6.599, 0.566, 13.394], [3.898, 9.197, 11.454], [8.52, 2.298, 8.028], [7.404, 10.07, 14.39], [6.051, -0.018, 11.952], [2.857, 6.079, 7.873], [1.958, 2.733, 10.73], [1.9, 4.199, 11.428], [0.723, 10.131, 13.478], [8.737, 7.94, 10.988], [1.944, 8.642, 9.938], [10.346, 3.455, 6.308], [1.143, 9.414, 5.619], [8.188, 1.239, 19.234], [9.395, 9.374, 11.072], [4.306, 6.373, 5.752], [8.108, 4.556, 6.807], [7.948, 8.412, 7.44], [8.141, 2.042, 5.555], [7.7, 1.721, 13.066], [7.661, 2.629, 9.395], [6.759, 6.43, 11.538], [2.153, 7.31, 12.178], [6.399, 5.638, 12.921], [8.178, 8.204, 5.819], [6.815, 0.068, 10.517], [1.36, 10.481, 8.024], [1.685, 6.778, 5.625], [3.556, 1.296, 9.439], [6.427, 9.407, 9.469], [0.685, 4.155, 12.476], [8.206, 0.493, 6.109], [6.148, 6.028, 7.556], [7.883, 3.124, 12.321], [6.993, 0.261, 7.204], [8.949, 3.87, 13.424], [2.991, 7.964, 10.971], [1.627, 2.932, 8.153], [8.802, 3.104, 6.632], [10.128, 9.65, 9.689], [5.395, 8.51, 7.137], [6.852, 3.969, 9.058], [8.453, 2.902, 10.82], [4.994, 6.005, 13.542], [9.749, 0.4, 6.623], [2.838, 5.842, 6.279], [2.777, 2.684, 9.291], [8.162, 6.486, 10.729], [3.802, 6.764, 10.183], [6.639, 9.308, 7.872], [1.596, 1.596, 5.933], [9.941, 5.097, 12.779], [2.412, 4.269, 5.993], [10.152, 9.476, 12.483], [6.584, 1.483, 9.782], [9.667, 7.594, 5.63], [8.064, 9.692, 5.114], [3.07, 5.558, 9.375], [0.899, 9.18, 8.874], [7.376, 5.182, 8.124], [8.189, 6.134, 9.153], [6.561, 4.039, 12.446], [3.728, 4.051, 9.276], [4.495, 6.638, 21.989], [4.165, 8.387, 23.8], [3.016, 10.138, 23.374], [6.974, 4.888, 23.753], [0.947, 10.339, 17.822], [9.418, 8.39, 23.797], [7.016, 10.141, 21.794], [2.8, 0.887, 15.793], [0.352, 1.388, 22.267], [3.06, 8.292, 16.686], [5.609, 4.887, 22.275], [8.449, 4.542, 19.258], [3.019, 3.137, 23.371], [1.721, 4.893, 23.75], [0.486, 5.002, 20.063], [7.022, 6.632, 21.792], [8.846, 6.75, 18.02], [7.377, 9.901, 19.702], [4.492, 3.138, 21.981], [4.491, 10.14, 21.989], [9.743, 6.641, 21.984], [1.72, 1.388, 23.74], [9.417, 4.893, 23.8], [1.758, 10.337, 19.615], [4.059, 5.648, 16.782], [8.272, 6.638, 23.377], [5.607, 1.39, 22.278], [9.415, 1.384, 23.795], [8.27, 3.139, 23.382], [10.323, 6.349, 13.673], [1.767, 3.142, 21.787], [1.558, 3.12, 19.677], [4.664, 4.945, 18.498], [7.022, 3.138, 21.796], [2.887, 1.65, 19.595], [9.743, 3.142, 21.992], [0.507, 1.375, 20.197], [7.268, 2.92, 19.696], [9.737, 10.138, 21.979], [6.976, 8.387, 23.746], [9.996, 5.042, 17.91], [1.767, 10.135, 21.787], [1.771, 6.637, 21.787], [4.571, 1.447, 18.51], [7.502, 6.463, 19.666], [4.161, 1.392, 23.8], [4.814, 8.37, 18.323], [3.019, 6.637, 23.375], [3.691, 9.986, 18.75], [5.149, 2.393, 15.615], [1.863, 6.543, 19.667], [6.138, 6.592, 18.19], [1.283, 6.225, 17.638], [1.109, 8.384, 20.031], [0.358, 4.892, 22.273], [3.714, 6.955, 19.158], [1.724, 8.39, 23.744], [7.48, 5.855, 14.132], [8.378, 8.306, 20.033], [8.27, 10.137, 23.376], [6.973, 1.392, 23.755], [1.797, 9.798, 16.191], [5.712, 8.584, 20.123], [4.163, 4.884, 23.794], [0.356, 8.391, 22.269], [5.605, 8.389, 22.275], [0.68, 3.339, 17.891], [5.794, 1.309, 20.134], [3.007, 4.582, 19.567], [6.842, 3.304, 15.438], [5.853, 3.215, 18.316], [5.484, 0.901, 16.861], [3.581, 5.087, 13.841], [3.668, 3.578, 14.764], [8.711, 0.451, 15.836], [3.644, 2.929, 17.287], [6.727, 9.181, 17.803], [3.606, 0.771, 11.61], [1.78, 0.496, 12.707], [2.653, 6.567, 16.466], [3.197, 4.488, 12.275], [1.369, 7.164, 13.667], [9.18, 5.443, 11.422], [9.273, 4.653, 16.165], [8.052, 4.432, 14.981], [0.154, 0.449, 14.805], [9.323, 9.072, 16.331], [1.676, 5.263, 10.203], [1.33, 8.819, 14.349], [7.757, 7.702, 16.478], [5.986, 4.96, 20.198], [1.967, 2.845, 15.929]]}, "run_times": ["melt and quench of 2 cells with the learned potential PET-MAD, 64 runs (164 atoms): 3,528 to 5,524 s each on 4 vCPUs (AMD EPYC).", "r²SCAN relaxation, 128 runs (164 atoms): 132 to 892 s each on 16 vCPUs (AMD EPYC, Intel Xeon).", "HSE06 single point, 4 runs (164 atoms): 434 to 742 s each on 16 vCPUs (AMD EPYC, Intel Xeon)."]}